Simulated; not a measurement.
{"film": "amorphous In–Ga oxide (In:Ga = 1:2)", "defect": "one added H", "method": "Plane-wave PAW DFT in VASP 6.6.1, with the potentials In_d, Ga_d_GW, Zn, O and H, at 450 eV, in a periodic amorphous cell of about 72 metal atoms, made self-consistent at the one k-point (¼, ¼, ¼). Each run begins with a rough one in PBEsol, which in a charged cell gives a BRMIX warning, as it starts from neutral atoms. Every run is a single point at a structure that r²SCAN relaxed in our DFT code, in a cell that a learned potential had quenched. A defect's structure is a minimum from a search about one site. It needn't be the lowest there, nor its charge the stable one. The cell has one defect for about 100 O, and a uniform background cancels any charge. Its O are matched to the perfect film's by the least movement, which also names any vacant site, and a distance from the defect is from the nearest of that site and its H. r²SCAN and LAK are meta-GGAs, and HSE06 is a screened hybrid. A shift is a core electron's binding energy, as XPS sees it, less its element's mean in the perfect cell. An initial-state shift has no hole, and is that of the depth of r²SCAN's 1s level, for the metals too. A shift with the hole comes from the cost in total energy of taking an electron from one atom's O 1s, In 3d, Ga 2p or Zn 2p shell and out of the cell, while the valence electrons relax, without spin, and the atoms and the other core electrons are held. That cost less the 1s level's depth is set against its mean over eight O, or two atoms of that metal, drawn at random from the perfect cell, and the difference is added to the initial-state shift. A defect's cell is aligned with the perfect one on the levels of the half of the atoms that lie furthest from the defect. The atoms described are any hydroxyl's O, the nearest metal to any H on metal and, where electrons are trapped, the nearby metal or pair of metals whose spheres gain most s electrons in r²SCAN. Beside an H, those must also match the metals that hold the electrons in our DFT code. If that leaves no O or no metal, the most changed one is added, which is that within 4 Å whose 1s level the defect moves most, up or down. In, Ga and Zn count as bonded to O within 2.65, 2.35 and 2.5 Å, and to H within 2.45, 2.2 and 2.25, and H to O within 1.3.", "film's_making": "The film is modelled by 8 cubic, periodic and stoichiometric cells of 180 atoms, with no surface and no hydrogen of their own. A learned potential cooled each from a melt, at 10 K/ps from 1,900 to 700 K, at no pressure. r²SCAN relaxed the cells to zero pressure, though a cube keeps a shear stress of about 1 GPa, and aged them: it put a vacancy (neutral, and +2) or a proton at each O, or a hydride beside each metal atom, relaxed, undid that and relaxed again, and kept any form that was over 0.04 eV lower with no O–O or metal–metal bond. A wider search can still find lower ones. A sputtered or ALD film isn't made so, and its structure may differ.", "known_errors": "An initial-state shift can have the wrong sign beside a defect: in our first 450 or so defects, r²SCAN's hole added 0.4 to 1.0 eV at a hydroxyl, and took 0.3 to 1.0 eV from a metal with trapped electrons, 0.2 ± 0.1 from a hydride's metal and 0.1 ± 0.2 from an O beside a vacancy. Beside a charged defect that was alone, with no free carriers, the shifts would be roughly 0.2 eV higher for each positive charge and lower for each negative one, which can be 100% of them, and that isn't added. The few drawn atoms leave the zero of the shifts with a hole unsure by about 0.04 eV, or 8% of a shift of 0.5 eV. In five defects' cells, a cutoff of 600 eV or four k-points moved r²SCAN's shifts by at most 0.01 eV, or 2% of their mean size. Between gases, such shifts were within about 5% of those of PySCF with all electrons, though each metal had only two or three gases. No larger cell was tried, and no second code has repeated a film.", "lab_check": "Against hydroxyls' measured O 1s shifts in eight crystalline hydroxides and oxyhydroxides, r²SCAN's were 14% (0.16 eV) off on average, mostly too small, which passes our bar of 25%. LAK's and HSE06's were 12% off. In amorphous InGaZnO₄, ZnGa₂O₄ and ZnAl₂O₄, seven separations of O 1s from a metal's line, less the same in that metal's own oxide, were 92% (0.23 eV) off in r²SCAN, which misses that bar, though the sources themselves scatter by 0.1 to 0.3 eV. The shifts of metal–metal bonds in GaSe and InSe had the right sign and were 33% too small, but are too few for a test. No shift at a vacancy or a hydride was checked.", "series": "XPS shifts: added H atoms in amorphous In–Ga oxide (In:Ga = 1:2)", "cell": {"name": "cell 1, site 152", "atoms_with_no_defect": "In24 Ga48 O108", "side_Å": 13.02, "film's_density_g/cm³": 5.82}, "charge": "−1", "hydrogen_is": "a hydroxyl", "atoms_within_4_Å_of_the_defect_or_described_below,_by_their_numbers_in_this_cell,_xyz_in_Å": "H 180: 0.00 0.00 0.00; O 77: 0.57 0.61 0.51; O 149: -0.15 -1.09 -1.58; O 85: -0.07 -1.78 1.47; Ga 40: 1.18 -0.55 2.13; In 2: -0.45 2.51 -0.03; Ga 60: 2.60 0.09 -0.44; O 136: -0.33 1.74 -2.09; In 19: 0.60 -2.74 -0.34; O 152: -2.42 1.58 0.31; Ga 26: 0.63 0.16 -2.86; O 142: 2.35 -1.71 -0.67; O 119: 2.20 0.88 -2.02; Ga 38: -1.78 -1.16 -2.38; O 109: 2.86 0.19 1.44; O 107: -2.84 0.35 -2.02; In 6: -2.12 -2.05 1.90; O 89: 1.36 3.35 -0.61; O 158: 0.76 0.41 3.68; O 124: -1.01 3.03 2.10; Ga 52: -2.60 2.10 2.05; Ga 37: 1.49 2.72 -2.42; O 143: -1.22 -3.60 -1.08; Ga 42: -4.36 -1.15 0.72", "about_this_form": ["The perfect film here is a lower form of the cell, to which the search for this defect led, though the drawn atoms are the first form's.", "Its H is bonded as at charge +1, and metals nearby trap the two further electrons. Except in Ga-rich films with no In, such forms nearly always lie over their site's form at +1 in HSE06, even with the Fermi level at the conduction edge.", "The film doesn't go back once this defect is undone, so its changes include a lasting rearrangement."], "atoms": [{"line": "O 1s of atom 77", "is": "a hydroxyl's O", "neighbours_(and_how_many_O_each_metal_has)": "Ga at 2.09 Å (5 O), In at 2.22 Å (6 O), Ga at 2.30 Å (5 O); H at 0.978 Å", "from_the_defect_Å": 0.98, "in_the_perfect_film": "Ga at 1.82 Å (4 O), In at 2.08 Å (4 O), In at 2.19 Å (6 O)", "moved_from_there_Å": 2.44, "initial-state_shift_in_r²SCAN_eV": 0.29, "of_which_the_change_from_the_perfect_film_eV": 0.12, "shift_with_the_hole_eV": {"r²SCAN": 0.82, "LAK": 0.93, "HSE06": 0.8}}, {"line": "In 3d of atom 6", "is": "a metal with a share of the trapped electrons", "neighbours": "O at 2.11, 2.14 and 2.20 Å; nearest metal Ga at 2.69 Å", "from_the_defect_Å": 3.51, "in_the_perfect_film": "O at 2.06, 2.07, 2.08 and 2.15 Å; nearest metal Ga at 3.26 Å", "moved_from_there_Å": 0.27, "s_electrons_gained_in_r²SCAN": 0.15, "initial-state_shift_in_r²SCAN_eV": 0.34, "of_which_the_change_from_the_perfect_film_eV": -0.38, "shift_with_the_hole_eV": {"r²SCAN": -0.05, "LAK": -0.07, "HSE06": -0.07}}, {"line": "Ga 2p of atom 42", "is": "a metal with a share of the trapped electrons", "neighbours": "O at 1.87, 1.89 and 1.93 Å; nearest metal In at 2.69 Å", "from_the_defect_Å": 4.56, "in_the_perfect_film": "O at 1.81, 1.85, 1.85 and 1.87 Å; nearest metal Ga at 3.09 Å", "moved_from_there_Å": 0.4, "s_electrons_gained_in_r²SCAN": 0.07, "initial-state_shift_in_r²SCAN_eV": 0.22, "of_which_the_change_from_the_perfect_film_eV": 0.38, "shift_with_the_hole_eV": {"r²SCAN": -0.27, "LAK": -0.3, "HSE06": -0.27}}], "other_atoms_within_4_Å": {"columns": "the atom (and its neighbours), its distance from the defect in Å, its initial-state shift in r²SCAN, and the change in that from the perfect film, in eV", "rows": ["O 149 (InGa2) 1.92 -0.19 0.20", "O 85 (In2Ga, was InGa2) 2.31 -0.35 -0.74", "Ga 40 (5 O, was 4 O) 2.50 0.15 -0.18", "In 2 (6 O, was 5 O) 2.55 -0.45 -0.32", "Ga 60 (5 O, was 4 O) 2.64 -0.11 -0.18", "O 136 (In2Ga2) 2.74 -0.48 -0.13", "In 19 (6 O) 2.83 -0.74 -0.22", "O 152 (InGa2) 2.91 -0.18 -0.16", "Ga 26 (5 O) 2.93 0.13 0.27", "O 142 (In2Ga) 2.98 -0.84 -0.19", "O 119 (Ga3) 3.12 -0.08 -0.31", "Ga 38 (4 O) 3.19 0.28 0.17", "O 109 (Ga3) 3.21 0.24 -0.63", "O 107 (In2Ga2) 3.51 -0.11 -0.07", "O 89 (In2Ga) 3.67 -1.05 -0.38", "O 158 (InGa2) 3.78 0.23 -0.20", "O 124 (InGa2) 3.83 0.06 -0.17", "Ga 52 (4 O) 3.92 -0.15 -0.21", "Ga 37 (6 O) 3.93 -0.60 -0.03", "O 143 (In2Ga) 3.95 -0.19 -0.14"]}, "initial-state_shifts_in_r²SCAN_of_the_cell's_107_O_other_than_a_hydroxyl's": {"mean_change_from_the_perfect_film_of_the_12_within_4_Å_eV": -0.24, "greatest_eV": {"here": 1.08, "at_the_same_sites_in_the_perfect_film": 1.03}, "number_over_+0.8_eV": {"here": 1, "at_the_same_sites_in_the_perfect_film": 2}}, "rough_addition_to_the_shifts_beside_the_defect_if_it_were_alone,_with_no_background_or_free_carriers,_as_a_point_charge_in_the_film's_calculated_static_permittivity_eV": -0.21, "mean_seconds_for_one_hole_on_16_vCPUs,_with_the_last_two_starting_from_r²SCAN's_orbitals": {"the start in PBEsol": 351, "r²SCAN": 533, "LAK": 738, "HSE06": 3612}, "run_times": ["r²SCAN ground state, with core levels and field gradients, in VASP, 2 runs (180 to 181 atoms): 632 to 669 s each on 16 vCPUs (Intel Xeon).", "single points with a core hole in r²SCAN, then LAK, then HSE06, in VASP, 3 runs (181 atoms): 4,453 to 6,462 s each on 16 vCPUs (AMD EPYC, Intel Xeon).", "LAK ground state, with core levels and field gradients, in VASP (181 atoms): 859 s on 16 vCPUs (AMD EPYC).", "HSE06 ground state, with core levels and field gradients, in VASP (181 atoms): 3,484 s on 16 vCPUs (AMD EPYC)."]}